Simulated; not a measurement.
{"formula": "Li6Ge2O7", "space_group": "P2_1/c", "property": "effective masses", "method": {"name": "r²SCAN without spin–orbit coupling or phonons, as the bare bands' conductivity masses, averaged over each edge's carriers at 300 K", "program": "The DFT code and BoltzTraP2 26.3.1", "known_error": "We have no test on bands as narrow as its holes', whose masses depend strongly on the functional, and whose real carriers often hop as small polarons, while in our tests the electrons' masses of 12 semiconductors were 8% off HSE06's."}, "notes": ["A carrier's mass is the harmonic mean over directions.", "The distance to the next band is the least at one k-point, among the states within 0.1 eV of the edge.", "The remaining notes are on the crystal's structure and ground state.", "The gap in r²SCAN is typically 20 to 30% too narrow, by our tests."], "values": {"electron_mass_mₑ": 0.57, "electron_masses_by_direction_mₑ": {"at 15° from [10−1]": 0.55, "along b": 0.56, "at 25° from [101]": 0.6}, "electron_density_of_states_mass_mₑ": 0.56, "effective_density_of_conduction_states_at_300_K_per_cm3": 1.1e+19, "conduction_bottom_at": "Γ", "distance_to_the_next_conduction_band_eV": 0.51, "hole_mass_mₑ": 7.6, "hole_masses_by_direction_mₑ": {"at 11° from a": 5.0, "along b": 6.0, "at 11° from the normal to the ab plane": 32}, "hole_density_of_states_mass_mₑ": 7.0, "effective_density_of_valence_states_at_300_K_per_cm3": 4.6e+20, "valence_top_at": "Γ", "distance_to_the_next_valence_band_eV": 0.0}, "structure": {"cell": {"a": 8.054, "b": 5.271, "c": 15.931, "beta": 117.36}, "sites": [["Li", "4e", 0.0079, 0.1936, 0.4568], ["Li", "4e", 0.1267, 0.6677, 0.257], ["Li", "4e", 0.1764, 0.0138, 0.3788], ["Li", "4e", 0.2604, 0.6471, 0.4844], ["Li", "4e", 0.3451, 0.1292, 0.8842], ["Li", "4e", 0.3987, 0.7121, 0.195], ["Ge", "4e", 0.1568, 0.1712, 0.1696], ["Ge", "4e", 0.44, 0.1488, 0.5871], ["O", "4e", 0.0198, 0.6773, 0.9288], ["O", "4e", 0.1291, 0.2285, 0.7675], ["O", "4e", 0.1609, 0.6564, 0.6605], ["O", "4e", 0.2671, 0.2219, 0.9825], ["O", "4e", 0.3362, 0.7311, 0.3802], ["O", "4e", 0.3826, 0.2115, 0.6845], ["O", "4e", 0.4431, 0.6802, 0.0894]], "relaxed_in": "r²SCAN", "starting_structure": "a calculated one from the Materials Project"}, "ground_state": {"method": "r²SCAN", "program": "dft", "energy_above_hull_meV_per_atom": 6, "magnetic_order": "none"}, "run_times": {"this_property": ["r²SCAN single point with band energies, 6 runs (60 atoms, 18 k-points): from 13 s (bands at 12 k-points) to 2.5 min (bands at 320 k-points) on 16 vCPUs (AMD EPYC), summing to 6.0 min.", "BoltzTraP2, band interpolation and Boltzmann transport (60 atoms, 18 bands, 287 irreducible k-points): 21 s on 4 vCPUs (AMD EPYC).", "Together these used 98 vCPU-minutes."]}}